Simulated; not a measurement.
{"formula": "Y5Pb3", "space_group": "P6_3/mcm", "property": "relaxed structure and ground state", "method": {"name": "r²SCAN+D3", "program": "dft", "in_general": "The crystal is relaxed with density functional theory in a plane-wave PAW code, using r²SCAN+D3, with spin. That is r²SCAN, a meta-GGA functional, with the D3(BJ) correction for dispersion forces. DFT starts from a learned potential's guess (PET-MAD or PET-OMat) where that lies near the starting structure, and from the starting structure too where the guess goes far. A few collinear magnetic orders are tried wherever a moment survives, and the relaxation keeps the starting symmetry unless such an order lowers it. All this is at 0 K, for perfectly ordered crystals, without zero-point energy, spin–orbit coupling or a Hubbard U. D3 adds an attraction between pairs of atoms, whose strength goes by their elements and their numbers of neighbours. It is used with Becke–Johnson damping and without its three-body term. D4 has one, but its pair terms differ too, since they depend on charges and have other fitted numbers. In the binding between layers, chains or molecules, that difference outweighed the triples in about half of 38 crystals that we compared. For some elements the pairs' strength can change abruptly with the number of neighbours, which put steps of up to 75 meV per atom in the energies of their measured crystals as we scaled the cells. Such steps turned up with Cr, Mn, Fe, Co, Ni, Ge, Mo, Tc, Ru, Pd, In, Sn, W, Re, Tl and Pb, though seldom with some of them."}, "notes": ["The dispersion term of r²SCAN+D3 can change abruptly with an atom's number of neighbours. As we scaled measured crystals' cells, this put steps of up to 6 meV per atom in the energies of some with Pb. We didn't check this crystal or its elements' references for such a step. One could make its cell and energy wrong."], "values": {"volume_Å3_per_atom": 28.92, "density_g_per_cm3": 7.65, "formation_energy_eV_per_atom": -0.761, "band_gap_eV": 0.0, "magnetic_order": "ferromagnetic", "net_spin_moment_μB_per_formula_unit": 0.27, "largest_atomic_spin_moment_μB": 0.04}, "structure": {"cell": {"a": 8.99, "c": 6.612}, "sites": [["Y", "4d", "1/3", "2/3", 0], ["Y", "6g", 0.2386, 0, 0.25], ["Pb", "6g", 0.6064, 0, 0.25]], "relaxed_in": "r²SCAN+D3", "starting_structure": "a calculated one from the Materials Project", "before_relaxation": {"space_group": "P6_3/mcm", "cell": {"a": 9.034, "c": 6.658}, "sites": [["Y", "4d", "1/3", "2/3", 0], ["Y", "6g", 0.2389, 0, 0.25], ["Pb", "6g", 0.6065, 0, 0.25]]}}, "notes_on_the_results": {"notes": ["Relaxed Y₅Pb₃: space group P6_3/mcm, 16 atoms in the primitive cell, 28.92 Å³ per atom, 7.65 g/cm³", "Neighbours: Y1 has 6 Pb at 3.22 Å and 8 Y (2 at 3.31 and 6 at 3.87 Å). Y2 has 5 Pb (2 at 3.09, 1 at 3.31 and 2 at 3.59 Å) and 10 Y (2 at 3.72, 4 at 3.87 and 4 at 3.94 Å). Pb has 9 Y at 3.09 to 3.59 Å. The shortest Pb–Pb distance is 3.82 Å.", "Formation energy: −0.761 eV per atom, from hcp Y (space group P6_3/mmc, ferromagnetic in r²SCAN+D3, unlike the real metal; the moments lower it by about 40 meV per atom) and fcc Pb (space group Fm-3m).", "Magnetism: undecided, since the lowest states are too close to rank with confidence. The results here are for one of them, which is ferromagnetic, with a net moment of 0.27 μB per formula unit (μ₀M = 0.013 T). The moments within atomic spheres, whose radii are about 0.4 of each atom's shortest bond and so grow with it, are Y1 0.04 μB. DFT often gives a metal weak moments that the real one lacks, so these may not be real.", "No state is clearly lower than this one, of those found from eight collinear starts. On the structure relaxed from parallel spins, rougher runs with fewer k-points give the states these energies in meV per Y: parallel, −1.2; no moments, 0. With the full k-points, and relaxed only where that promised a gain, the best other state lies 0.1 meV per Y higher. One rougher run, whose opposed spins are slight within the atomic spheres, ended 0.4 meV per Y above parallel spins, and isn't counted among the other states.", "Band gap (r²SCAN+D3): none, so it is a metal. The density of states at the Fermi level, averaged over about 0.1 eV, is 0.51 per eV per atom. Its spin polarisation is 0%."]}, "run_times": {"this_calculation": ["r²SCAN+D3 single point, 7 runs (16 atoms): from 14 s (96 k-points, light settings) to 98 s (96 k-points, spin-polarised, light settings) on 4 vCPUs (AMD EPYC), summing to 5.1 min.", "r²SCAN+D3 single point, 5 runs: from 7 s (16 atoms, 288 k-points) to 2.5 min (32 atoms, 48 k-points, spin-polarised, light settings) on 16 vCPUs (AMD EPYC), summing to 4.3 min.", "r²SCAN+D3 relaxation (16 atoms, 96 k-points, 5 steps): 12 s on 16 vCPUs (AMD EPYC).", "r²SCAN+D3 single point with band energies (16 atoms, 288 k-points, bands at 68 k-points, spin-polarised): 41 s on 16 vCPUs (AMD EPYC).", "s-dftd3, D3 dispersion energies at several volumes (16 atoms): 2 s on 4 vCPUs (AMD EPYC).", "Together these used 1.7 vCPU-hours."]}}